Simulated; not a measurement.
{"material": "TiSi on ZnO(10-10)", "family": "contacts to zinc oxide and gallium oxide", "design": {"semiconductor": "ZnO", "face": "(10-10)", "contact": "TiSi"}, "name": "TiSi on ZnO(10-10)", "semiconductor": "ZnO", "semiconductor_face": "(10-10)", "contact": "TiSi", "contact_structure": "FeB type", "contact_space_group": "Pnma", "spin": "none, so any magnetic order is left out", "terminating_element": null, "segregated_element": null, "method": "Periodic cells of alternating semiconductor and contact, each with two interfaces and its own orientation of the contact, which takes the strain. The learned potential PET-MAD chose each cell's endings and arrangement. Our DFT code then relaxed all but the semiconductor's middle in r²SCAN (PAW, 480 eV). A barrier joins r²SCAN's Fermi level to the bulk's HSE06 band edges through the electrostatic potential in that middle, with spin–orbit coupling in the valence edge. It and the interface energy are means of the cell's two interfaces. The interface energy is against the bulk semiconductor and the strained contact, whose strain energy is the learned potential's, at the chemical potentials given, which are in the middle of any range that is left free, and against the pure element for any added atoms. That with no reservoir has each cell at the potentials that favour it least, of those that the two crystals allow. A relaxation has settled once its forces are under 0.12 eV/Å and the next step promises under 0.03 eV, or once they are under 0.35 eV/Å and two steps have gained under 0.03 eV.", "check_against_measurements": {"summary": "This method failed its comparison with measurements on such contacts. Against published electron barriers of 28 contacts on ZnO and β-Ga₂O₃, it was 0.57 eV off (root mean square), and 0.28 eV too low on average. The difference between two contacts was 0.75 eV off, which is worse than the 0.25 eV of predicting none, as it makes barriers vary with the metal far more than measured ones do. Compounds and interface energies are unchecked. That comparison came before the search was made to favour stoichiometric faces, and a rerun of most of its cases was still worse than predicting none. The calculated gaps of ZnO and β-Ga₂O₃ are only 2.50 and 4.19 eV, against a measured 3.35 (as quoted in Allen's thesis, University of Canterbury, 2008) and 4.88 (as quoted by Mock et al., Physical Review B 96, 245205, 2017), so hole barriers are probably too low. So these values are this method's, and aren't known to be a real contact's.", "properties": {}}, "notes": ["every interface is clean and at 0 K; the search lets the outer 3 to 4 Å of each crystal mix, which for a reactive metal can take up most or all of the contact, as that may be only 11 Å thick", "the search is short and can miss the lowest arrangement, and the barriers have no image lowering or band bending", "the k-mesh is shifted to leave out the zone's centre, so states at a band's very edge aren't sampled; a negative barrier means that the Fermi level lies in the band, and its size is rough", "VASP supplied the band edges' small steps from the k-mesh to the true extrema, and the spin–orbit shift", "in choosing the cells, any more or less O than a stoichiometric face has was priced at whichever end of the semiconductor's range of chemical potentials favours it least"], "caution": "Some of these results are doubtful; see the notes after them.", "electron_barrier_eV": -0.14, "hole_barrier_eV": 2.64, "hse06_band_gap_eV": 2.5, "interface_energy_J_per_m2": 0.46, "interface_energy_with_no_reservoir_J_per_m2": 1.28, "values_are": "means over the cells", "cells_without_a_result": 0, "barrier_standard_error_eV": 0.19, "barrier_standard_error_is": "from the 0.27 eV by which such a contact's cells usually scatter", "chemical_potentials_against_the_elements_eV": {"Zn": -1.64, "O": -1.64, "Ti": -0.8, "Si": -0.8}, "cells": [{"contact_face": "(010)", "contact_strains_percent": [4.7, -0.4], "area_angstrom2": 33.8, "formula": "O36Si16Ti19Zn36", "electron_barrier_eV": -0.09, "hole_barrier_eV": 2.59, "interface_energy_J_per_m2": 0.71, "rough_electron_barriers_at_the_semiconductors_upper_and_lower_faces_from_the_field_in_its_middle_eV": [-0.33, 0.14], "k_mesh": [6, 4, 1], "largest_force_eV_per_angstrom": 0.11, "relaxation_settled": true, "thickest_mixed_layer_angstrom": 1.7, "contact_atoms": 35, "contact_atoms_over_3.6_angstrom_from_the_semiconductors": 19, "structure_from_the_learned_potential": {"lattice_angstrom": [[0.0, 5.226, 0.0], [-6.478, 0.0, 0.0], [-0.122, 2.569, 41.447]], "species": ["Ti", "Ti", "Si", "Si", "Si", "Ti", "Ti", "Zn", "O", "Zn", "O", "O", "Zn", "O", "Zn", "O", "Zn", "O", "Zn", "O", "Zn", "O", "Zn", "O", "O", "Zn", "Zn", "Zn", "O", "Zn", "O", "Zn", "O", "Zn", "O", "Zn", "O", "Zn", "O", "Zn", "O", "Zn", "O", "Zn", "O", "Zn", "O", "Zn", "O", "Zn", "O", "Zn", "O", "Zn", "O", "Zn", "O", "Zn", "O", "Zn", "Zn", "O", "O", "O", "O", "Zn", "Zn", "Zn", "Zn", "O", "O", "O", "Zn", "O", "Zn", "Zn", "Ti", "O", "O", "Ti", "Ti", "Si", "Zn", "Si", "Si", "Ti", "Ti", "Ti", "Ti", "Si", "Si", "Ti", "Si", "Ti", "Si", "Ti", "Ti", "Si", "Si", "Ti", "Si", "Ti", "Si", "Ti", "Ti", "Si", "Si"], "cartesian_positions_angstrom": [[-1.345, 3.519, -15.23], [-4.536, 2.182, -15.148], [-5.328, 4.847, -15.102], [-2.143, 0.872, -15.091], [-6.202, 3.379, -13.374], [-0.209, 0.759, -13.236], [-3.517, 5.18, -13.139], [-1.95, 2.879, -12.31], [-1.858, 0.642, -12.148], [-4.408, 2.678, -12.046], [-4.893, 0.686, -12.022], [-1.626, 3.204, -10.343], [-1.654, 5.176, -10.236], [-4.815, 3.191, -10.203], [-4.88, 5.153, -10.144], [-0.043, 0.596, -9.352], [-0.018, 2.577, -9.377], [-3.245, 0.591, -9.31], [-3.181, 2.564, -9.278], [-0.004, 3.218, -7.514], [-0.013, 5.197, -7.445], [-3.225, 3.224, -7.451], [-3.24, 5.2, -7.411], [-4.873, 0.619, -6.546], [-1.617, 0.621, -6.532], [-4.869, 2.601, -6.538], [-1.599, 2.6, -6.518], [-4.86, 0.002, -4.654], [-4.859, 3.246, -4.687], [-1.619, 0.002, -4.646], [-1.617, 3.249, -4.675], [0.0, 2.62, -3.74], [0.0, 0.64, -3.74], [-3.239, 2.62, -3.74], [-3.239, 0.64, -3.74], [-3.239, 0.008, -1.87], [-3.239, 3.253, -1.87], [0.0, 0.008, -1.87], [0.0, 3.253, -1.87], [-4.858, 2.62, -0.935], [-4.858, 0.64, -0.935], [-1.619, 2.62, -0.935], [-1.619, 0.64, -0.935], [-1.619, 0.008, 0.935], [-1.619, 3.253, 0.935], [-4.858, 0.008, 0.935], [-4.858, 3.253, 0.935], [-3.239, 2.62, 1.87], [-3.239, 0.64, 1.87], [0.0, 2.62, 1.87], [0.0, 0.64, 1.87], [0.0, 0.008, 3.74], [0.0, 3.253, 3.74], [-3.239, 0.008, 3.74], [-3.239, 3.253, 3.74], [-1.62, 2.618, 4.651], [-1.618, 0.637, 4.686], [-4.858, 2.618, 4.646], [-4.858, 0.639, 4.682], [-4.851, 5.198, 6.501], [-1.61, 5.197, 6.509], [-4.864, 3.222, 6.553], [-1.624, 3.22, 6.564], [-3.228, 0.608, 7.465], [-6.47, 0.592, 7.474], [-0.003, 2.574, 7.449], [-3.248, 2.59, 7.459], [-3.283, 5.192, 9.262], [-6.377, 5.153, 9.268], [-6.464, 3.145, 9.362], [-3.325, 3.173, 9.371], [-4.84, 0.53, 10.293], [-1.654, 3.16, 10.313], [-1.58, 0.127, 10.364], [-4.903, 2.512, 10.37], [-4.435, 5.066, 12.089], [-1.452, 0.795, 12.122], [-1.75, 2.615, 12.193], [-5.022, 3.112, 12.261], [-3.79, 2.273, 13.594], [-0.311, 3.281, 13.631], [-6.072, 0.629, 13.768], [-2.844, 4.923, 13.826], [-2.274, 3.338, 15.497], [-5.484, 2.159, 15.537], [-1.4, 0.841, 15.625], [-4.736, 4.684, 15.67], [-3.662, 2.109, 17.352], [-0.428, 3.405, 17.337], [-6.089, 0.713, 17.39], [-2.836, 4.809, 17.349], [-4.669, 4.72, 19.156], [-5.489, 2.207, 19.153], [-1.441, 0.805, 19.158], [-2.25, 3.33, 19.147], [-3.659, 2.104, 20.939], [-0.42, 3.418, 20.938], [-6.084, 0.715, 20.937], [-2.843, 4.812, 20.941], [-4.677, 4.717, 22.715], [-5.489, 2.197, 22.734], [-1.433, 0.803, 22.726], [-2.245, 3.327, 22.73], [-3.647, 2.11, 24.521], [-0.421, 3.407, 24.54], [-6.076, 0.702, 24.522], [-2.859, 4.813, 24.515]]}, "structure_relaxed_in_r2scan": {"lattice_angstrom": [[0.0, 5.226, 0.0], [-6.478, 0.0, 0.0], [-0.126, 2.566, 41.511]], "species": ["Ti", "Ti", "Si", "Si", "Si", "Ti", "Ti", "Zn", "O", "Zn", "O", "O", "Zn", "O", "Zn", "O", "Zn", "O", "Zn", "O", "Zn", "O", "Zn", "O", "O", "Zn", "Zn", "Zn", "O", "Zn", "O", "Zn", "O", "Zn", "O", "Zn", "O", "Zn", "O", "Zn", "O", "Zn", "O", "Zn", "O", "Zn", "O", "Zn", "O", "Zn", "O", "Zn", "O", "Zn", "O", "Zn", "O", "Zn", "O", "Zn", "Zn", "O", "O", "O", "O", "Zn", "Zn", "Zn", "Zn", "O", "O", "O", "Zn", "O", "Zn", "Zn", "Ti", "O", "O", "Ti", "Ti", "Si", "Zn", "Si", "Si", "Ti", "Ti", "Ti", "Ti", "Si", "Si", "Ti", "Si", "Ti", "Si", "Ti", "Ti", "Si", "Si", "Ti", "Si", "Ti", "Si", "Ti", "Ti", "Si", "Si"], "cartesian_positions_angstrom": [[-1.369, 3.538, -15.229], [-4.565, 2.149, -15.178], [-5.334, 4.841, -15.146], [-2.181, 0.867, -15.117], [-6.166, 3.391, -13.405], [-0.314, 0.765, -13.295], [-3.595, 5.124, -13.185], [-1.955, 2.898, -12.339], [-1.835, 0.713, -12.102], [-4.409, 2.671, -12.037], [-4.848, 0.711, -11.998], [-1.617, 3.23, -10.328], [-1.64, 5.199, -10.262], [-4.805, 3.208, -10.176], [-4.856, 5.172, -10.168], [-0.026, 0.603, -9.342], [-0.013, 2.585, -9.393], [-3.227, 0.609, -9.292], [-3.165, 2.584, -9.287], [-0.002, 3.221, -7.5], [-0.009, 5.2, -7.466], [-3.22, 3.229, -7.434], [-3.233, 5.204, -7.427], [-4.869, 0.62, -6.538], [-1.61, 0.622, -6.523], [-4.866, 2.602, -6.548], [-1.595, 2.599, -6.523], [-4.86, 0.0, -4.665], [-4.86, 3.245, -4.678], [-1.618, -0.0, -4.655], [-1.617, 3.248, -4.664], [0.0, 2.62, -3.74], [0.0, 0.64, -3.74], [-3.239, 2.62, -3.74], [-3.239, 0.64, -3.74], [-3.239, 0.008, -1.87], [-3.239, 3.253, -1.87], [0.0, 0.008, -1.87], [0.0, 3.253, -1.87], [-4.858, 2.62, -0.935], [-4.858, 0.64, -0.935], [-1.619, 2.62, -0.935], [-1.619, 0.64, -0.935], [-1.619, 0.008, 0.935], [-1.619, 3.253, 0.935], [-4.858, 0.008, 0.935], [-4.858, 3.253, 0.935], [-3.239, 2.62, 1.87], [-3.239, 0.64, 1.87], [0.0, 2.62, 1.87], [0.0, 0.64, 1.87], [0.0, 0.008, 3.74], [0.0, 3.253, 3.74], [-3.239, 0.008, 3.74], [-3.239, 3.253, 3.74], [-1.62, 2.616, 4.66], [-1.618, 0.636, 4.675], [-4.858, 2.615, 4.654], [-4.857, 0.636, 4.67], [-4.841, 5.196, 6.504], [-1.603, 5.197, 6.514], [-4.855, 3.223, 6.539], [-1.615, 3.221, 6.555], [-3.221, 0.607, 7.458], [-6.46, 0.593, 7.462], [0.007, 2.571, 7.453], [-3.24, 2.588, 7.461], [-3.262, 5.21, 9.279], [-6.348, 5.164, 9.274], [-6.426, 3.155, 9.342], [-3.299, 3.188, 9.347], [-4.814, 0.529, 10.305], [-1.624, 3.201, 10.29], [-1.555, 0.134, 10.34], [-4.864, 2.503, 10.35], [-4.536, 5.038, 12.144], [-1.449, 0.802, 12.117], [-1.677, 2.627, 12.126], [-4.931, 3.071, 12.217], [-3.829, 2.306, 13.624], [-0.397, 3.217, 13.662], [-6.148, 0.59, 13.807], [-2.862, 4.957, 13.845], [-2.302, 3.345, 15.506], [-5.501, 2.17, 15.556], [-1.44, 0.856, 15.644], [-4.734, 4.694, 15.679], [-3.664, 2.119, 17.362], [-0.434, 3.426, 17.339], [-6.102, 0.721, 17.401], [-2.848, 4.81, 17.374], [-4.687, 4.726, 19.177], [-5.502, 2.214, 19.163], [-1.458, 0.81, 19.177], [-2.26, 3.329, 19.162], [-3.662, 2.106, 20.957], [-0.421, 3.424, 20.957], [-6.089, 0.723, 20.964], [-2.852, 4.814, 20.964], [-4.693, 4.721, 22.76], [-5.498, 2.205, 22.763], [-1.452, 0.816, 22.756], [-2.257, 3.33, 22.754], [-3.648, 2.107, 24.553], [-0.423, 3.419, 24.58], [-6.095, 0.712, 24.555], [-2.855, 4.814, 24.549]]}}, {"contact_face": "(001)", "contact_strains_percent": [-0.4, -4.1], "area_angstrom2": 67.7, "formula": "O68Si32Ti37Zn65", "electron_barrier_eV": -0.19, "hole_barrier_eV": 2.69, "interface_energy_J_per_m2": 0.21, "rough_electron_barriers_at_the_semiconductors_upper_and_lower_faces_from_the_field_in_its_middle_eV": [0.04, -0.42], "k_mesh": [4, 4, 1], "largest_force_eV_per_angstrom": 0.086, "relaxation_settled": true, "thickest_mixed_layer_angstrom": 0.7, "contact_atoms": 69, "contact_atoms_over_3.6_angstrom_from_the_semiconductors": 38, "structure_from_the_learned_potential": {"lattice_angstrom": [[6.478, 0.0, 0.0], [0.0, 10.451, 0.0], [-1.414, -4.524, 38.69]], "species": ["Ti", "Ti", "Ti", "Si", "Si", "Si", "Ti", "Ti", "Ti", "Si", "Si", "Si", "O", "Ti", "Ti", "O", "O", "O", "Ti", "O", "Zn", "Zn", "Zn", "O", "Zn", "O", "Zn", "Zn", "O", "O", "Zn", "Zn", "Zn", "O", "O", "O", "Zn", "O", "Zn", "Zn", "O", "O", "O", "Zn", "O", "Zn", "Zn", "Zn", "Zn", "O", "Zn", "O", "Zn", "O", "Zn", "O", "Zn", "O", "Zn", "O", "Zn", "O", "Zn", "O", "Zn", "O", "Zn", "O", "Zn", "O", "Zn", "O", "Zn", "O", "Zn", "O", "Zn", "O", "Zn", "O", "Zn", "O", "Zn", "O", "Zn", "O", "Zn", "O", "Zn", "O", "Zn", "O", "Zn", "O", "Zn", "O", "Zn", "O", "Zn", "O", "Zn", "O", "Zn", "O", "Zn", "O", "Zn", "O", "Zn", "O", "Zn", "O", "Zn", "Zn", "O", "Zn", "O", "Zn", "O", "O", "Zn", "Zn", "O", "O", "Zn", "Zn", "O", "O", "O", "O", "Zn", "Zn", "O", "Zn", "O", "Zn", "Zn", "O", "Zn", "Zn", "O", "Zn", "O", "O", "Ti", "Zn", "O", "O", "O", "Si", "Ti", "Si", "Ti", "Ti", "Si", "Ti", "Si", "Si", "Ti", "Ti", "Si", "Si", "Ti", "Ti", "Si", "Ti", "Ti", "Ti", "Ti", "Si", "Si", "Si", "Si", "Si", "Si", "Ti", "Ti", "Ti", "Ti", "Ti", "Ti", "Si", "Si", "Si", "Si", "Si", "Si", "Ti", "Ti", "Ti", "Ti", "Ti", "Ti", "Si", "Si", "Si", "Si", "Si", "Si", "Ti", "Ti", "Ti"], "cartesian_positions_angstrom": [[0.923, 5.427, -14.649], [0.936, 8.941, -14.621], [0.917, 1.979, -14.569], [5.566, 0.225, -14.517], [5.548, 3.714, -14.491], [5.609, 7.192, -14.457], [4.053, 8.894, -13.408], [4.056, 5.496, -13.388], [4.081, 1.983, -13.344], [2.202, 0.195, -13.233], [2.15, 3.773, -13.187], [1.968, 7.204, -12.994], [3.485, 7.22, -12.176], [6.117, 3.604, -12.051], [6.312, 0.24, -11.933], [5.185, 9.19, -11.778], [5.288, 1.825, -11.774], [5.145, 5.315, -11.684], [5.562, 7.253, -11.621], [0.979, 6.972, -11.6], [2.002, 2.723, -10.993], [2.65, 0.277, -10.781], [1.373, 5.209, -10.552], [0.678, 10.292, -10.312], [4.245, 4.434, -10.144], [5.225, 7.492, -9.822], [6.431, 3.239, -9.422], [3.841, 2.182, -9.388], [2.891, 5.602, -9.354], [4.032, 0.154, -9.325], [5.719, 9.352, -9.338], [3.442, 7.409, -9.172], [3.318, 10.341, -7.513], [3.325, 3.076, -7.533], [3.168, 8.356, -7.542], [6.378, 8.622, -7.504], [3.131, 5.031, -7.439], [0.087, 3.181, -7.464], [6.411, 5.106, -7.216], [0.061, -0.005, -6.964], [4.759, 5.821, -6.596], [1.775, 0.588, -6.528], [1.565, 5.839, -6.55], [1.511, 7.828, -6.617], [4.841, 0.619, -6.459], [1.729, 2.561, -6.54], [4.83, 7.811, -6.561], [4.904, 2.581, -6.498], [4.843, -0.04, -4.577], [4.853, 8.443, -4.71], [4.848, 5.238, -4.633], [4.866, 3.266, -4.68], [1.641, -0.038, -4.591], [1.608, 8.448, -4.737], [1.623, 5.221, -4.622], [1.625, 3.241, -4.706], [3.239, 7.846, -3.74], [3.239, 5.866, -3.74], [3.239, 2.62, -3.74], [3.239, 0.64, -3.74], [6.478, 7.846, -3.74], [6.478, 5.866, -3.74], [6.478, 2.62, -3.74], [6.478, 0.64, -3.74], [6.478, 0.008, -1.87], [6.478, 8.479, -1.87], [6.478, 5.233, -1.87], [6.478, 3.253, -1.87], [3.239, 0.008, -1.87], [3.239, 8.479, -1.87], [3.239, 5.233, -1.87], [3.239, 3.253, -1.87], [4.858, 7.846, -0.935], [4.858, 5.866, -0.935], [4.858, 2.62, -0.935], [4.858, 0.64, -0.935], [1.619, 7.846, -0.935], [1.619, 5.866, -0.935], [1.619, 2.62, -0.935], [1.619, 0.64, -0.935], [1.619, 0.008, 0.935], [1.619, 8.479, 0.935], [1.619, 5.233, 0.935], [1.619, 3.253, 0.935], [4.858, 0.008, 0.935], [4.858, 8.479, 0.935], [4.858, 5.233, 0.935], [4.858, 3.253, 0.935], [6.478, 7.846, 1.87], [6.478, 5.866, 1.87], [6.478, 2.62, 1.87], [6.478, 0.64, 1.87], [3.239, 7.846, 1.87], [3.239, 5.866, 1.87], [3.239, 2.62, 1.87], [3.239, 0.64, 1.87], [3.239, 0.008, 3.74], [3.239, 8.479, 3.74], [3.239, 5.233, 3.74], [3.239, 3.253, 3.74], [6.478, 0.008, 3.74], [6.478, 8.479, 3.74], [6.478, 5.233, 3.74], [6.478, 3.253, 3.74], [1.614, 7.854, 4.642], [1.622, 5.875, 4.651], [1.618, 2.596, 4.631], [1.613, 0.62, 4.72], [4.861, 7.836, 4.633], [4.86, 5.855, 4.685], [4.863, 2.608, 4.648], [4.857, 0.629, 4.725], [1.656, 5.201, 6.472], [4.887, 5.197, 6.532], [4.838, 8.496, 6.494], [1.567, 10.45, 6.586], [1.554, 8.478, 6.519], [4.838, 10.468, 6.597], [1.644, 3.224, 6.516], [4.929, 3.212, 6.546], [3.209, 7.822, 7.318], [3.27, 2.596, 7.384], [3.25, 5.851, 7.436], [0.054, 5.843, 7.434], [6.419, 7.829, 7.425], [0.068, 2.567, 7.454], [3.184, 0.625, 7.572], [6.453, 0.599, 7.656], [3.166, 8.425, 9.173], [3.38, 3.362, 9.205], [0.252, 5.216, 9.236], [3.218, 5.325, 9.312], [6.273, 8.413, 9.308], [3.151, 10.384, 9.4], [0.218, 3.236, 9.364], [6.335, 10.391, 9.53], [4.987, 2.668, 10.022], [4.989, 5.853, 10.044], [1.517, 7.941, 10.18], [4.672, 7.93, 10.251], [4.705, 0.762, 10.354], [1.926, 2.796, 10.379], [1.691, 5.958, 10.407], [1.519, 10.005, 10.653], [5.488, 5.82, 11.826], [3.755, 1.124, 12.122], [0.247, 7.279, 12.23], [0.354, 4.442, 12.374], [0.458, 1.186, 12.464], [3.603, 7.915, 12.502], [1.582, 10.073, 12.556], [3.651, 4.213, 12.574], [1.718, 5.98, 12.65], [1.526, 2.767, 12.92], [4.103, 9.748, 13.881], [5.981, 7.877, 13.981], [4.121, 6.128, 14.037], [4.098, 2.573, 14.14], [6.003, 0.966, 14.131], [5.925, 4.358, 14.205], [0.917, 9.627, 15.118], [0.944, 6.148, 15.194], [2.752, 7.919, 15.188], [2.748, 4.402, 15.278], [0.928, 2.677, 15.315], [2.702, 0.908, 15.32], [4.991, 2.666, 16.586], [4.975, 6.159, 16.507], [4.957, 9.631, 16.455], [0.322, 4.434, 16.72], [0.317, 7.904, 16.621], [0.315, 0.894, 16.69], [3.559, 4.416, 17.718], [3.573, 7.898, 17.667], [3.568, 0.918, 17.718], [1.751, 2.658, 17.839], [1.756, 6.178, 17.8], [1.756, 9.619, 17.789], [5.96, 4.416, 19.106], [5.976, 7.893, 19.061], [5.964, 0.922, 19.093], [4.155, 2.668, 19.182], [4.157, 6.165, 19.16], [4.162, 9.623, 19.158], [0.924, 2.672, 20.249], [0.919, 6.161, 20.236], [0.919, 9.626, 20.23], [2.729, 4.419, 20.323], [2.729, 7.895, 20.314], [2.728, 0.916, 20.319], [4.994, 2.665, 21.611], [4.98, 6.152, 21.604], [4.981, 9.638, 21.611], [0.331, 4.416, 21.685], [0.323, 7.894, 21.701], [0.335, 0.921, 21.671], [3.549, 4.398, 22.736], [3.532, 7.899, 22.742], [3.539, 0.937, 22.738], [1.715, 2.666, 22.918], [1.715, 6.145, 22.929], [1.703, 9.639, 22.933]]}, "structure_relaxed_in_r2scan": {"lattice_angstrom": [[6.478, 0.0, 0.0], [0.0, 10.451, 0.0], [-1.358, -4.509, 38.741]], "species": ["Ti", "Ti", "Ti", "Si", "Si", "Si", "Ti", "Ti", "Ti", "Si", "Si", "Si", "O", "Ti", "Ti", "O", "O", "O", "Ti", "O", "Zn", "Zn", "Zn", "O", "Zn", "O", "Zn", "Zn", "O", "O", "Zn", "Zn", "Zn", "O", "O", "O", "Zn", "O", "Zn", "Zn", "O", "O", "O", "Zn", "O", "Zn", "Zn", "Zn", "Zn", "O", "Zn", "O", "Zn", "O", "Zn", "O", "Zn", "O", "Zn", "O", "Zn", "O", "Zn", "O", "Zn", "O", "Zn", "O", "Zn", "O", "Zn", "O", "Zn", "O", "Zn", "O", "Zn", "O", "Zn", "O", "Zn", "O", "Zn", "O", "Zn", "O", "Zn", "O", "Zn", "O", "Zn", "O", "Zn", "O", "Zn", "O", "Zn", "O", "Zn", "O", "Zn", "O", "Zn", "O", "Zn", "O", "Zn", "O", "Zn", "O", "Zn", "O", "Zn", "Zn", "O", "Zn", "O", "Zn", "O", "O", "Zn", "Zn", "O", "O", "Zn", "Zn", "O", "O", "O", "O", "Zn", "Zn", "O", "Zn", "O", "Zn", "Zn", "O", "Zn", "Zn", "O", "Zn", "O", "O", "Ti", "Zn", "O", "O", "O", "Si", "Ti", "Si", "Ti", "Ti", "Si", "Ti", "Si", "Si", "Ti", "Ti", "Si", "Si", "Ti", "Ti", "Si", "Ti", "Ti", "Ti", "Ti", "Si", "Si", "Si", "Si", "Si", "Si", "Ti", "Ti", "Ti", "Ti", "Ti", "Ti", "Si", "Si", "Si", "Si", "Si", "Si", "Ti", "Ti", "Ti", "Ti", "Ti", "Ti", "Si", "Si", "Si", "Si", "Si", "Si", "Ti", "Ti", "Ti"], "cartesian_positions_angstrom": [[0.91, 5.43, -14.666], [0.943, 8.874, -14.615], [0.889, 1.959, -14.613], [5.532, 0.208, -14.549], [5.505, 3.708, -14.544], [5.552, 7.168, -14.485], [3.998, 8.872, -13.416], [4.026, 5.476, -13.375], [4.068, 1.977, -13.362], [2.178, 0.187, -13.256], [2.123, 3.763, -13.236], [1.911, 7.148, -12.894], [3.463, 7.201, -12.169], [6.114, 3.59, -12.154], [6.324, 0.291, -11.979], [5.24, 9.188, -11.899], [5.247, 1.838, -11.791], [5.18, 5.296, -11.724], [5.575, 7.28, -11.698], [0.997, 6.926, -11.449], [1.982, 2.864, -11.02], [2.593, 0.373, -10.786], [1.084, 5.598, -9.891], [0.634, 10.382, -10.316], [4.31, 4.458, -10.126], [5.214, 7.59, -9.905], [6.488, 3.335, -9.422], [3.772, 2.228, -9.374], [3.01, 5.647, -9.337], [3.999, 0.189, -9.331], [5.73, 9.391, -9.359], [3.517, 7.447, -9.12], [3.315, 10.357, -7.514], [3.315, 3.09, -7.512], [3.191, 8.374, -7.496], [6.387, 8.654, -7.503], [3.182, 5.057, -7.426], [0.057, 3.124, -7.46], [6.49, 5.25, -7.659], [0.063, 0.045, -7.011], [4.867, 5.805, -6.624], [1.778, 0.608, -6.526], [1.587, 5.826, -6.539], [1.51, 7.8, -6.622], [4.842, 0.642, -6.46], [1.694, 2.604, -6.559], [4.872, 7.785, -6.55], [4.914, 2.631, -6.502], [4.841, -0.028, -4.606], [4.855, 8.451, -4.694], [4.864, 5.248, -4.697], [4.861, 3.268, -4.651], [1.646, -0.029, -4.62], [1.607, 8.455, -4.724], [1.612, 5.223, -4.666], [1.625, 3.234, -4.684], [3.239, 7.846, -3.74], [3.239, 5.866, -3.74], [3.239, 2.62, -3.74], [3.239, 0.64, -3.74], [6.478, 7.846, -3.74], [6.478, 5.866, -3.74], [6.478, 2.62, -3.74], [6.478, 0.64, -3.74], [6.478, 0.008, -1.87], [6.478, 8.479, -1.87], [6.478, 5.233, -1.87], [6.478, 3.253, -1.87], [3.239, 0.008, -1.87], [3.239, 8.479, -1.87], [3.239, 5.233, -1.87], [3.239, 3.253, -1.87], [4.858, 7.846, -0.935], [4.858, 5.866, -0.935], [4.858, 2.62, -0.935], [4.858, 0.64, -0.935], [1.619, 7.846, -0.935], [1.619, 5.866, -0.935], [1.619, 2.62, -0.935], [1.619, 0.64, -0.935], [1.619, 0.008, 0.935], [1.619, 8.479, 0.935], [1.619, 5.233, 0.935], [1.619, 3.253, 0.935], [4.858, 0.008, 0.935], [4.858, 8.479, 0.935], [4.858, 5.233, 0.935], [4.858, 3.253, 0.935], [6.478, 7.846, 1.87], [6.478, 5.866, 1.87], [6.478, 2.62, 1.87], [6.478, 0.64, 1.87], [3.239, 7.846, 1.87], [3.239, 5.866, 1.87], [3.239, 2.62, 1.87], [3.239, 0.64, 1.87], [3.239, 0.008, 3.74], [3.239, 8.479, 3.74], [3.239, 5.233, 3.74], [3.239, 3.253, 3.74], [6.478, 0.008, 3.74], [6.478, 8.479, 3.74], [6.478, 5.233, 3.74], [6.478, 3.253, 3.74], [1.613, 7.856, 4.657], [1.622, 5.876, 4.637], [1.617, 2.594, 4.642], [1.613, 0.618, 4.715], [4.861, 7.838, 4.645], [4.861, 5.856, 4.669], [4.864, 2.603, 4.656], [4.856, 0.625, 4.721], [1.644, 5.204, 6.474], [4.88, 5.196, 6.534], [4.829, 8.508, 6.483], [1.558, 10.458, 6.61], [1.543, 8.49, 6.513], [4.832, 10.476, 6.624], [1.626, 3.227, 6.506], [4.914, 3.215, 6.527], [3.202, 7.837, 7.332], [3.256, 2.6, 7.397], [3.245, 5.866, 7.399], [0.043, 5.865, 7.406], [6.407, 7.85, 7.446], [0.048, 2.576, 7.48], [3.176, 0.631, 7.582], [6.443, 0.604, 7.669], [3.144, 8.447, 9.165], [3.355, 3.387, 9.179], [0.233, 5.235, 9.23], [3.212, 5.346, 9.301], [6.238, 8.439, 9.304], [3.116, 10.407, 9.452], [0.16, 3.266, 9.343], [6.321, 10.416, 9.593], [4.939, 2.716, 10.08], [4.979, 5.868, 10.039], [1.483, 7.95, 10.196], [4.636, 7.928, 10.252], [4.674, 0.8, 10.39], [1.887, 2.802, 10.344], [1.685, 5.981, 10.348], [1.506, 9.98, 10.661], [5.496, 5.853, 11.832], [3.706, 1.113, 12.192], [0.307, 7.286, 12.22], [0.378, 4.49, 12.381], [0.478, 1.151, 12.485], [3.629, 7.89, 12.502], [1.576, 10.049, 12.586], [3.673, 4.193, 12.556], [1.723, 5.986, 12.706], [1.489, 2.785, 12.882], [4.14, 9.71, 13.888], [6.012, 7.861, 13.97], [4.134, 6.11, 14.051], [4.142, 2.598, 14.148], [6.022, 0.951, 14.131], [5.951, 4.378, 14.203], [0.949, 9.622, 15.118], [0.971, 6.152, 15.202], [2.802, 7.92, 15.232], [2.786, 4.388, 15.301], [0.944, 2.666, 15.296], [2.769, 0.898, 15.331], [4.993, 2.665, 16.607], [4.983, 6.157, 16.515], [4.958, 9.633, 16.479], [0.342, 4.426, 16.72], [0.34, 7.906, 16.633], [0.336, 0.89, 16.699], [3.578, 4.417, 17.734], [3.59, 7.898, 17.698], [3.588, 0.918, 17.734], [1.755, 2.659, 17.858], [1.753, 6.175, 17.829], [1.763, 9.625, 17.814], [5.995, 4.415, 19.104], [6.01, 7.892, 19.072], [5.995, 0.925, 19.096], [4.174, 2.67, 19.2], [4.178, 6.161, 19.177], [4.18, 9.628, 19.183], [0.935, 2.674, 20.259], [0.93, 6.159, 20.253], [0.935, 9.628, 20.245], [2.754, 4.422, 20.344], [2.755, 7.89, 20.338], [2.752, 0.924, 20.339], [4.988, 2.669, 21.636], [4.976, 6.155, 21.617], [4.979, 9.643, 21.631], [0.34, 4.416, 21.706], [0.341, 7.894, 21.72], [0.349, 0.926, 21.691], [3.557, 4.402, 22.762], [3.528, 7.897, 22.755], [3.541, 0.937, 22.753], [1.726, 2.675, 22.919], [1.719, 6.134, 22.951], [1.703, 9.65, 22.964]]}}], "notes_on_the_results": {"notes": ["in cell 2 one or more of the contact's atoms have at least four O neighbours, as in their oxide, which the mixed layer's thickness can miss; the barrier is that of this reacted interface", "at electron barriers under 0.37 eV the Fermi level is inside r²SCAN's own conduction band, whose electrons may hold the barrier up", "in 1 of its 2 cells the two crystals have mixed, so the interface isn't abrupt: the barrier there is that of the mixed layer found, and not of the contact's own crystal and face, and the interface energy includes the heat of that reaction, as far as this thin cell and short search let it go", "the search could add or remove atoms at the chemical potentials given, as if from a reservoir, and the interface energy includes what that gained; had the two crystals been their only source, with pure elements left over, the same cells would give 1.28 J/m², or less if those elements reacted in turn"]}, "run_times": ["structure search with the learned potential PET-MAD, 3 runs (107 to 202 atoms): 740 to 1,672 s each on 16 vCPUs (AMD EPYC).", "r²SCAN relaxation in our DFT code, 2 runs (107 to 202 atoms): 125 to 304 s each on 16 vCPUs (AMD EPYC).", "r²SCAN single point in our DFT code (107 atoms): 350 s on 16 vCPUs (AMD EPYC).", "r²SCAN single point in our DFT code (202 atoms): 318 s on 16 vCPUs (AMD EPYC)."]}